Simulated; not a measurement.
{"formula": "Bi2Si2O7", "space_group": "C2/m", "property": "point defect", "of": {"defect": "interstitial H"}, "method": {"name": "r²SCAN supercell at one k-point, searched from several starting structures in PBEsol, corrected for its size, and set against HSE06's band edges", "program": "VASP 6.6.1, with our DFT code for the band edges and the permittivity, and pydefect 0.10.1 for the correction", "known_error": "Hydrogen's levels were 0.07 eV from measured ones on average in eight semiconductors, though in wide gaps it came out deep where a shallow state is also seen; formation energies were 0.5 eV off for Schottky and Frenkel pairs, nearly all in halides, and a like calculation of neutral oxygen vacancies was 0.8 eV off."}, "notes": ["Charges from +1 to −1 were calculated, in a supercell of 88 atoms whose images lie 10.8 Å apart. There, at one mean-value k-point, away from Γ, VASP relaxed eleven defect structures with PBEsol, and then, with r²SCAN, the best at each charge that the defect held. A relaxation stops, often at its first step in the second functional, once it is predicted to gain under 4 meV more in the first or 8 meV in the second, and that gain is counted. One that runs out of steps may have up to 50 meV left. The size correction (after Kumagai and Oba) uses a static permittivity of 11 to 26 by axis.", "Only its likeliest places were calculated, so a lower one may have been missed. Only the nearest neighbours are listed, so longer bonds may be left out. In such a compound of Bi, HSE06's gap may be too wide as well as too narrow, and the levels' depths err with it. The edges' error also passes into the formation energies of charged states, and of those with a shallow or localised carrier.", "The remaining notes are on the crystal's structure and ground state.", "With spin–orbit coupling a gap in r²SCAN is usually too narrow, so it needn't be nearer the real one than the gap without."], "caution": "Some of these results are doubtful; see the notes after them.", "structure": {"cell": {"a": 7.093, "b": 9.271, "c": 4.714, "beta": 99.98}, "sites": [["Bi", "4g", 0, 0.306, 0], ["Si", "4i", 0.2185, 0, 0.4285], ["O", "2c", 0, 0, 0.5], ["O", "4i", 0.3692, 0, 0.7355], ["O", "8j", 0.2503, 0.1455, 0.251]], "relaxed_in": "r²SCAN", "starting_structure": "a calculated one, made by putting other elements into a structure from the Materials Project or the Crystallography Open Database and relaxing it with the learned potential PET-OMat"}, "values": {"host_band_gap_eV": 3.48, "stable_charges": [1, -1], "further_charges_may_be_stable": true, "transition_levels": [{"charges": "+1/-1", "above_valence_band_eV": 2.62, "below_conduction_band_eV": 0.86}], "formation_energy_with_fermi_level_at_valence_band_top_eV": {"+1": -1.52, "-1": 3.72}, "formation_energy_with_fermi_level_in_mid_gap_eV": 0.22, "growth_for_these_energies": {"favours_the_defect": "most", "chemical_potentials_from_elements_at_0_K_eV": {"H": -0.71}, "in_equilibrium_with": ["H₂ gas at 1000 K and 1 bar"]}}, "ground_state": {"method": "r²SCAN", "program": "our DFT code", "energy_above_hull_meV_per_atom": 53, "magnetic_order": "none"}, "notes_on_the_results": {"notes": ["Aligned by the mean electrostatic potential, HSE06's valence-band top lies 0.52 eV below r²SCAN's, and its conduction-band bottom 0.23 eV above r²SCAN's, whose gap is 2.73 eV with the supercell's settings. These values leave out spin–orbit coupling, which narrows the ground state's gap by 0.46 eV. Unless it is said below, a deep level stays put while those edges move, so its depth changes by that edge's shift.", "The level (+1/−1) takes more than one electron at once, but there the charge 0 lies 0.04 eV higher with its electron self-trapped (and its self-interaction taken out), so near that a negative U isn't shown.", "At a charge of +1, it has 2 O at 1.11 to 1.34 Å. At a charge of −1, it has 2 Bi at 2.02 Å.", "The following capture's numbers are only for information, and aren't settled, since one of its two states is never stable. At a charge of 0 the defect can capture a hole from the valence-band top, which frees 2.66 eV. The atoms then move, by 7.8 amu^½ Å in mass-weighted distance, and give 1.74 eV to phonons, so the emission peaks at 0.92 eV. Of that relaxation, 0.35 eV is the correction for the cell's size, mostly for the ions' polarisation beyond it. The motion and its forces are only those within the cell. By the forces that set off that motion, the phonons' mean energy is 40 meV, and so the Huang–Rhys factor is 43. That makes the band 0.62 eV wide at half its height in the cold, and 0.77 eV at 300 K. The two states' parabolas cross 0.12 eV up, which is the classical barrier to capture without light. Any error in HSE06's gap passes into these energies. This capture is at the level (+1/0), 2.66 eV above the valence-band top and 0.82 eV below the conduction-band bottom. That isn't among the levels above, since the state at a charge of 0 misses being stable by 0.04 eV where it comes nearest. In that state the electron traps itself. 70% of its orbital is on one Bi, with 10% on one O nearby. The Bi's 5 bonds to O, of 2.19 to 2.43 Å, change by between −0.10 and +0.50 Å. The Bi moves 0.27 Å relative to those neighbours.", "With the Fermi level at the valence-band top, the formation energy is 1.14 eV at a charge of 0. By these runs that charge is never stable.", "H₂ is taken as no richer than at 1000 K and 1 bar, and all else is at 0 K. Steam and hydrogen's other gaseous compounds are counted only as solids at 0 K, so in a crystal that hydrogen reduces easily the true formation energy is higher. With the Fermi level less than 1.52 eV above the valence-band top its energy is below zero, so it would form until it had pushed the Fermi level back.", "The remaining notes are on the crystal's structure and ground state.", "Without spin–orbit coupling, a wide gap in r²SCAN of an oxide of Bi is typically within about 10% of the measured edge of absorption."]}, "run_times": {"this_property": ["Our DFT code, r²SCAN single point (11 atoms, 75 k-points): 6 s on 4 vCPUs (Intel Xeon 6975P-C).", "Our DFT code, HSE06 single point with band energies (11 atoms, 75 k-points, bands at 2 k-points): 27 s on 16 vCPUs (AMD EPYC).", "Our DFT code, r²SCAN single point with band energies (11 atoms, 128 k-points, bands at 4 k-points): 7 s on 4 vCPUs (Intel Xeon 6975P-C).", "Our DFT code, r²SCAN DFPT Γ-point phonons, permittivity and Born charges with their ground state (11 atoms, 96 k-points, further k-points of its own for the field's response): 25 s on 16 vCPUs (AMD EPYC).", "pydefect, finite-size charge corrections, 16 runs: 2 to 3 s each on 4 vCPUs (AMD EPYC), summing to 43 s.", "Its runs, timed or not, include those on the perfect crystal, and any on an element, but not those behind its hull of competing phases."]}}